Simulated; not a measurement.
{"subject": "a clean grain boundary", "material": "Cu (fcc)", "boundary": "Σ53 (720)[001] symmetric tilt boundary", "method": "Plane-wave PAW DFT in our DFT code, at 0 K, without vibrations or spin–orbit coupling. The cell is a periodic bicrystal of 96 atoms, with two equivalent boundaries about 12 Å apart. r²SCAN relaxed its atoms (to 0.01 eV/Å, from a shaken start in place of the program's test for saddles) and its third vector, with the other two held at r²SCAN's bulk lattice. The boundary's energy is the bicrystal's excess over the perfect crystal, on the same k-points in the plane. The work of separation is the energy to part one boundary into two faces in the same repeat, so it has no plastic work and no larger reconstruction. The faces are as the cut leaves them, and may keep part of the boundary. r²SCAN relaxed the faces on a coarser mesh, and their energy is on the bicrystal's. The values in PBEsol and RPBE are single points on r²SCAN's structures, scaled evenly to each method's own bulk volume. The bicrystal's mesh has 78 k-points, a Gaussian smearing of 0.15 eV is extrapolated to none, and the smooth cutoff's middle is 450 eV in r²SCAN, 450 eV in PBEsol and 450 eV in RPBE. The search for lower electronic states was on for these energies.", "search": "Potentials only proposed the structures. 508 trials, many with annealing, varied the grains' slide and the boundary's number of atoms, in repeats of up to 2 coincidence cells. Most ran on the learned potential NEP89, and the learned potential PET-MAD ranked the best. The first two searches, which were independent, ended on the same energy. r²SCAN relaxed 5 candidates, and this is the lowest that ended soundly, or the simplest within 0.003 J/m² plus 0.7% of it. The cut is the weakest that the potential found among 89 flat and wavy ones, with the two weakest compared in r²SCAN.", "lab_check": "This sort missed its lab check, of clean boundaries in metals. The median of three of our higher-energy boundaries stood for a polycrystal. The energies were measured hot, and ours are at 0 K. Works of separation are unchecked.", "our_tests": "These are of samples from all our crystals. Of 62 boundaries searched again, about three times as long and from other seeds, 4 fell by 3 to 5% in energy and no other by over 1%. In 30, grains 1.7 times as thick changed the energy by 1.3% on average (at most 6.5%), and the excess volume by 0.03 Å (10% of its mean). Relaxing 13 again, with no symmetry and the program's own tolerances and test for saddles, left 12 within 0.5%, while one grain of the other transformed. On six, VASP's r²SCAN was within 3% of our DFT code's in the work of separation, and in the energy within 4%, or 0.003 J/m² for a twin of 0.02.", "geometry": {"relation": "The upper grain is the lower one turned by 180° about the boundary's normal.", "disorientation_deg": 31.9, "lower_grain's_directions": {"x": "[001]", "y": "[2-70]"}, "r²SCAN_lattice_constants_A": [3.576, 3.576, 3.576], "in_series": ["symmetric tilt about [001], at 31.9° (the tilt angle, which is 0° on (100))"]}, "boundary_energy_J_m2": {"r²SCAN": 1.009, "PBEsol": 1.056, "RPBE": 0.819}, "work_of_separation_J_m2": {"r²SCAN": 2.79, "PBEsol": 2.93, "RPBE": 1.93}, "agreement": "The methods agree on the sign of the boundary's energy, and span 23% of r²SCAN's value. The methods agree on the sign of the work of separation, and span 36% of r²SCAN's value.", "r²SCAN_form": {"about": "A bond joins atoms within 3.05 Å. An atom is disturbed if its nearest shells, of twelve or more atoms, lie, as a root mean square, over a tenth of the shortest bond from their places in either grain. A hole's radius is the distance from its middle to the nearest nucleus. Counts are for one boundary.", "excess_volume_A3_per_A2": 0.28, "repeat_in_coincidence_cells": 1, "repeat's_area_A2": 46.5, "the_boundary's_plane_is": "a mirror", "disturbed_atoms_per_nm2": 32.2, "net_bonds_missing_per_nm2": 10.7, "bonds_cut_in_separation_per_nm2": 58.0, "shortest_distances_A": {"bicrystal": {"Cu–Cu": 2.29}, "bulk": {"Cu–Cu": 2.53}}, "roomiest_hole's_radius_A": {"bicrystal": 2.04, "bulk": 1.79}}, "r²SCAN_sites": {"about": "The 12 most disturbed of the boundary's unlike sites, and then the bulk's.", "columns": ["element", "height_over_the_boundary_A", "in_each_repeat", "bonds", "shortest_bond_A", "mean_bond_A", "voronoi_volume_A3", "bader_charge_e"], "rows": [["Cu", 0.0, 1, 10, 2.43, 2.47, 11.5, -0.09], ["Cu", 0.0, 1, 10, 2.37, 2.42, 10.7, -0.09], ["Cu", 0.0, 1, 14, 2.55, 2.74, 14.0, 0.12], ["Cu", 0.0, 1, 14, 2.59, 2.79, 14.6, 0.12], ["Cu", 1.15, 2, 10, 2.29, 2.47, 11.7, -0.05], ["Cu", 1.15, 2, 10, 2.31, 2.5, 12.1, -0.05], ["Cu", 0.0, 1, 12, 2.54, 2.58, 12.3, 0.0], ["Cu", 1.52, 2, 12, 2.38, 2.56, 11.8, 0.03], ["Cu", 1.57, 2, 11, 2.43, 2.54, 12.2, 0.03], ["Cu", 1.85, 2, 12, 2.37, 2.56, 11.7, 0.0], ["Cu", 2.18, 2, 12, 2.41, 2.58, 12.0, -0.01], ["Cu", 2.11, 2, 12, 2.38, 2.56, 11.8, 0.0], ["Cu", "bulk", null, 12, 2.53, 2.53, 11.4, 0.0]]}, "r²SCAN_other_forms": [{"repeat_in_coincidence_cells": 2, "boundary_energy_J_m2": 1.027, "excess_volume_A3_per_A2": 0.24}, {"repeat_in_coincidence_cells": 2, "boundary_energy_J_m2": 1.06, "excess_volume_A3_per_A2": 0.23}], "r²SCAN_structure": {"about": "The relaxed bicrystal, in Cartesian Å. One boundary lies at z = 12.07, and the other at about 0.", "cell": [[3.576, 0.0, 0.0], [-1.788, 13.016, 0.0], [0.0, 0.0, 24.131]], "atoms": ["Cu 0.00 9.48 0.00", "Cu 1.79 1.97 0.00", "Cu 1.79 7.68 0.00", "Cu 0.00 0.15 0.00", "Cu 0.00 5.80 0.00", "Cu 0.00 11.62 1.15", "Cu 1.79 4.20 1.15", "Cu 1.79 9.85 1.52", "Cu 0.00 2.47 1.57", "Cu 0.00 8.00 1.85", "Cu 1.79 0.78 2.11", "Cu 1.79 6.38 2.18", "Cu 1.79 12.08 2.69", "Cu 0.00 4.72 2.75", "Cu 0.00 10.26 3.19", "Cu 1.79 2.98 3.31", "Cu 1.79 8.53 3.61", "Cu 0.00 1.27 3.83", "Cu 0.00 6.86 4.04", "Cu 0.00 12.53 4.35", "Cu 1.79 5.19 4.48", "Cu 1.79 10.77 4.86", "Cu 0.00 3.49 5.00", "Cu 0.00 9.03 5.35", "Cu 1.79 1.75 5.52", "Cu 1.79 7.34 5.81", "Cu 0.00 0.00 6.03", "Cu 0.00 5.67 6.26", "Cu 0.00 11.26 6.54", "Cu 1.79 3.98 6.71", "Cu 1.79 9.52 7.07", "Cu 0.00 2.25 7.20", "Cu 0.00 7.82 7.58", "Cu 1.79 0.48 7.72", "Cu 1.79 6.16 8.03", "Cu 1.79 11.75 8.24", "Cu 0.00 4.49 8.46", "Cu 0.00 10.03 8.76", "Cu 1.79 2.75 8.87", "Cu 1.79 8.29 9.32", "Cu 0.00 0.93 9.37", "Cu 0.00 6.64 9.89", "Cu 0.00 12.24 9.95", "Cu 1.79 5.01 10.22", "Cu 1.79 10.55 10.49", "Cu 0.00 3.17 10.54", "Cu 0.00 8.82 10.91", "Cu 1.79 1.40 10.92", "Cu 1.79 3.54 12.07", "Cu 0.00 11.05 12.07", "Cu 0.00 5.34 12.07", "Cu 1.79 12.86 12.07", "Cu 1.79 7.21 12.07", "Cu 1.79 1.40 13.21", "Cu 0.00 8.82 13.22", "Cu 0.00 3.17 13.59", "Cu 1.79 10.55 13.64", "Cu 1.79 5.01 13.91", "Cu 0.00 12.24 14.18", "Cu 0.00 6.64 14.24", "Cu 0.00 0.93 14.76", "Cu 1.79 8.29 14.81", "Cu 1.79 2.75 15.26", "Cu 0.00 10.03 15.37", "Cu 0.00 4.49 15.67", "Cu 1.79 11.75 15.89", "Cu 1.79 6.16 16.10", "Cu 1.79 0.48 16.41", "Cu 0.00 7.82 16.55", "Cu 0.00 2.25 16.93", "Cu 1.79 9.52 17.06", "Cu 1.79 3.98 17.42", "Cu 0.00 11.26 17.59", "Cu 0.00 5.67 17.88", "Cu 0.00 0.00 18.10", "Cu 1.79 7.34 18.32", "Cu 1.79 1.75 18.61", "Cu 0.00 9.03 18.78", "Cu 0.00 3.49 19.13", "Cu 1.79 10.77 19.27", "Cu 1.79 5.19 19.65", "Cu 0.00 12.53 19.78", "Cu 0.00 6.86 20.09", "Cu 0.00 1.27 20.30", "Cu 1.79 8.53 20.52", "Cu 1.79 2.98 20.83", "Cu 0.00 10.26 20.94", "Cu 0.00 4.72 21.38", "Cu 1.79 12.08 21.44", "Cu 1.79 6.38 21.95", "Cu 1.79 0.78 22.02", "Cu 0.00 8.00 22.28", "Cu 0.00 2.47 22.56", "Cu 1.79 9.85 22.61", "Cu 1.79 4.20 22.98", "Cu 0.00 11.62 22.98"]}, "run_times": ["search for the boundary's low forms, on the learned potential NEP89 (in LAMMPS) and the learned potential PET-MAD, 2 runs: 524 to 564 s each on 16 vCPUs (AMD EPYC).", "r²SCAN relaxation of the bulk, in our DFT code (1 atoms): 13 s on 16 vCPUs (AMD EPYC).", "r²SCAN relaxation of one form of the boundary, with single points of it and of the perfect crystal, in our DFT code, 3 runs (96 to 98 atoms): 380 to 489 s each on 16 vCPUs (AMD EPYC).", "r²SCAN relaxation of one form of the boundary, with single points of it and of the perfect crystal, in our DFT code, 2 runs (194 to 196 atoms): 703 to 724 s each on 32 vCPUs (AMD EPYC).", "r²SCAN single points of the bicrystal and the perfect crystal, in our DFT code (96 atoms): 2,129 s on 16 vCPUs (AMD EPYC).", "search for the weakest cut, on the learned potential PET-MAD (96 atoms): 160 s on 16 vCPUs (AMD EPYC).", "r²SCAN relaxation and single point of the cleaved cell, in our DFT code, 2 runs (96 atoms): 853 to 1,018 s each on 32 vCPUs (AMD EPYC).", "PBEsol relaxation of the bulk, in our DFT code (1 atoms): 12 s on 16 vCPUs (AMD EPYC).", "PBEsol single points of the bicrystal and the perfect crystal, in our DFT code (49 atoms): 880 s on 16 vCPUs (AMD EPYC).", "PBEsol single point of the cleaved cell, in our DFT code (96 atoms): 463 s on 32 vCPUs (AMD EPYC).", "RPBE relaxation of the bulk, in our DFT code (1 atoms): 13 s on 16 vCPUs (AMD EPYC).", "RPBE single points of the bicrystal and the perfect crystal, in our DFT code (96 atoms): 791 s on 16 vCPUs (AMD EPYC).", "RPBE single point of the cleaved cell, in our DFT code (96 atoms): 574 s on 32 vCPUs (AMD EPYC).", "r²SCAN single points of the bicrystal and the perfect crystal, in our DFT code, 2 runs (194 to 196 atoms): 3,132 to 3,148 s each on 32 vCPUs (AMD EPYC)."]}